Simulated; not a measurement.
{"molecule": "Zr(MeCp)Me", "what": "How methyl(methylcyclopentadienyl)zirconium ionises, takes up an electron and breaks into ions, in the gas", "formula": "C7H10Zr", "ligands": {"MeCp": "methylcyclopentadienyl", "Me": "methyl"}, "about": "Each species is calculated as one molecule in vacuum, in its lowest form found. Molecules are chosen to fill series, and some have never been made.", "series": ["The ions of M(MeCp)Me, in the gas", "The ions of ZrMeX, in the gas", "The ions of Zr(MeCp)X, in the gas", "The ions of Zr(MeCp)ₙMe, in the gas", "The ions of Zr(MeCp)₂₋ₙMeₙ, in the gas", "Ions by the loss of MeCp from M(MeCp)Me, in the gas", "Ions by the loss of X from ZrMeX, in the gas", "Ions by the loss of MeCp from Zr(MeCp)X, in the gas", "Ions by the loss of Me from M(MeCp)Me, in the gas", "Ions by the loss of Me from ZrMeX, in the gas", "Ions by the loss of X from Zr(MeCp)X, in the gas", "Ions by the loss of Me from Zr(MeCp)ₙMe, in the gas"], "method": {"program": "PySCF 2.15.1, with density fitting. Our own code converges most of its orbitals, by direct minimisation, moves the atoms, and does some of its sums in a faster order.", "structures": "Relaxed in ωB97X-D3(BJ) and def2-TZVP (def2-SVP on C and H past 12 atoms), with core potentials beyond Kr, and with diffuse s and p functions for an anion. Differences of its forces gave the harmonic vibrations. Hirshfeld's charges and spins rest on spherical, spin-restricted Hartree–Fock atoms in their ground configurations, with fractional fillings.", "search": "A neutral's shapes, conformers and spins were searched with the learned potential OrbMol-v2, and then with DFT. Each ion was relaxed in its likely spins, first in def2-SVP, from the neutral's structure, from forms that the potential proposed and, with up to 8 atoms, from stretched and bent ones. It's the lowest form that any start reached, even if its bonds changed. Other isomers weren't searched for, and may lie lower.", "energies": "Differences of single points on those structures, with all electrons and scalar relativity (X2C), in x2c-TZVPPall with diffuse s, p and d functions (on H, x2c-TZVPall with a diffuse s). Each electronic state is the lowest found in ωB97X-D3(BJ), and the other methods start from it. Open shells are unrestricted, and so is a singlet where that was found to lower it. The main method is ωB97M-V, whose VV10 term is added after convergence, and B2GP-PLYP is a double hybrid. Each species has the spin that is lowest in ωB97M-V, unless all three other functionals put another lower. PBE0, and r²SCAN more so, tend to spread a hole or an extra electron too widely, which makes such ions too stable. An anion counts only if it holds its electron, in ωB97M-V and at its own structure, since the energy of one that doesn't depends on the basis.", "CCSD(T)": "On BHandHLYP's determinant of the same state, in x2c-QZVPPall with diffuse s to f functions (on H, x2c-TZVPPall with diffuse s and p). The empty orbitals are cut to the natural ones with fillings over about 10⁻⁴, and MP2 adds the rest. The valence is correlated, with the outer core of groups 1 to 12 and the filled d shell of groups 13 and 14. It isn't extrapolated to a complete basis.", "shared_terms": "Every method's value includes the same spin–orbit shift, from two-component X2C with Boettger's screening, in a split-valence basis, with 30% exact and 70% non-collinear Slater exchange, whose spin part is scaled where a transition metal's spin would otherwise change. In tests that scaling itself lowered a state by up to 0.14 eV (2% of an ionisation energy), and which states had it isn't recorded. The shift can also miss much of a degenerate level's lowering, which matters most in small radicals of heavy metals. Adiabatic values and thresholds are for 0 K, with the same unscaled zero-point energies. Vertical ones have none. An affinity is positive where the anion lies below the neutral.", "neutrals_whose_search_was_refined_in_PBE0-D3(BJ)_in_dft": ["ZrMe", "MeCp", "CH3"]}, "checks_against_measurements": ["On 24 measured vertical ionisation energies of transition metals' compounds (d⁰ and d¹⁰ halides and oxides, metallocenes and two carbonyls), ωB97M-V is off by a mean of 0.22 eV (2.3%), which passes the limit of 5% that was set beforehand, as do its trends. It had no case like this one, so this counts as unchecked.", "On 23 measured adiabatic ionisation energies of transition metals' compounds (small oxides, carbonyls, Cp compounds and three monofluorides), ωB97M-V is off by a mean of 0.22 eV (2.9%), which passes the limit of 5% that was set beforehand, as do its trends. It had no case like this one, so this counts as unchecked.", "On 36 measured adiabatic electron affinities of transition metals' compounds (mostly oxides and carbonyls, with only two halides), ωB97M-V is off by a mean of 0.20 eV (9.8%), which passes the limit of 12% that was set beforehand, as do its trends. It had no case like this one, so this counts as unchecked.", "On 14 measured vertical detachment energies (two thirds of them of metal halides' closed-shell anions), ωB97M-V is off by a mean of 0.13 eV (2.7%), but that is too few to judge. It gave no value for 1 more. Its mean signed error is -2.0%, and its largest is 0.22 eV. Its differences between related molecules are 17% off, and 5 of the 5 that are clearly not zero have the right sign. The other methods' mean errors are PBE0-D3(BJ) 11.1% on 14, r²SCAN-D4 15.0% on 14, B2GP-PLYP-D3(BJ) 5.4% on 14, CCSD(T) 1.2% on 14.", "On 16 measured thresholds of dissociative ionisation (of halomethanes, three hydrides and three carbonyls), ωB97M-V is off by a mean of 0.25 eV (2.1%), which passes the limit of 3% that was set beforehand, as do its trends. It had no case like this one, so this counts as unchecked.", "Vertical affinities and the other thresholds have no check of their own."], "check_of_the_search": "120 of these molecules, of up to 25 atoms, were drawn at random and calculated again from other starts, with twice the search. Of 63 main-group ones, 59 kept their ionisation energies and adiabatic affinity within 0.05 eV (about 0.5% of an ionisation energy), and in 1 a value changed by over 0.2 eV or only one search found the ion. Of 57 with a transition metal, 54 kept their ionisation energies and adiabatic affinity within 0.05 eV (about 0.5% of an ionisation energy), and in none a value changed by over 0.2 eV or only one search found the ion.", "check_in_a_second_code": "Psi4 1.11 repeated ωB97M-V's single points for 56 small molecules drawn at random, from its own first guess and with no search for the electronic state. Of 99 adiabatic ionisation energies and affinities, 88 agree within 0.02 eV (about 0.2% of an ionisation energy, or 1% of an affinity), and 9 differ by over 0.1 eV. In 8 of those Psi4's total energies are the higher, as they would be if it stopped in a higher state. The median difference is 0.3 meV. ", "doubts": ["Some of these results are doubtful; see the notes after them."], "ionisation": {"vertical_ionisation_energy": {"eV": {"ωB97M-V": 5.7, "PBE0-D3(BJ)": 5.82, "r²SCAN-D4": 5.92, "B2GP-PLYP-D3(BJ)": 5.83, "CCSD(T)": 5.93}, "agreement": "They agree on its sign, and span 0.23 eV (4% of ωB97M-V's).", "of_which_eV": {"spin–orbit": 0.0}}, "adiabatic_ionisation_energy": {"eV": {"ωB97M-V": 5.6, "PBE0-D3(BJ)": 5.62, "r²SCAN-D4": 5.65, "B2GP-PLYP-D3(BJ)": 5.64, "CCSD(T)": 5.71}, "agreement": "They agree on its sign, and span 0.11 eV (2% of ωB97M-V's).", "of_which_eV": {"zero-point": 0.05, "spin–orbit": 0.0}}, "the_ion's_relaxation_from_the_neutral's_structure_in_ωB97M-V_eV": -0.16, "the_orbital_that_is_emptied_in_ωB97M-V": {"percent_on": {"Zr 4d": 48, "Zr 5s": 44, "C 2p": 5}, "rms_radius_Å": 1.9, "without_that_electron_it_is_a": "doublet"}}, "attachment": {"vertical_electron_affinity": {"eV": {"ωB97M-V": 0.24, "PBE0-D3(BJ)": 0.43, "r²SCAN-D4": 0.47, "B2GP-PLYP-D3(BJ)": 0.3, "CCSD(T)": 0.37}, "agreement": "They agree on its sign, and span 0.23 eV (96% of ωB97M-V's).", "of_which_eV": {"spin–orbit": 0.0}}, "adiabatic_electron_affinity": {"eV": {"ωB97M-V": 0.34, "PBE0-D3(BJ)": 0.49, "r²SCAN-D4": 0.54, "B2GP-PLYP-D3(BJ)": 0.36, "CCSD(T)": 0.46}, "agreement": "They agree on its sign, and span 0.20 eV (59% of ωB97M-V's).", "of_which_eV": {"zero-point": 0.06, "spin–orbit": 0.0}}, "anion's_vertical_detachment_energy": {"eV": {"ωB97M-V": 0.38, "PBE0-D3(BJ)": 0.56, "r²SCAN-D4": 0.62, "B2GP-PLYP-D3(BJ)": 0.43, "CCSD(T)": 0.52}, "agreement": "They agree on its sign, and span 0.24 eV (63% of ωB97M-V's).", "of_which_eV": {"spin–orbit": 0.0}}, "the_ion's_relaxation_from_the_neutral's_structure_in_ωB97M-V_eV": -0.04, "the_extra_electron's_orbital_in_the_relaxed_anion_in_ωB97M-V": {"percent_on": {"Zr 4d": 82, "C 2p": 12}, "rms_radius_Å": 1.9, "without_that_electron_it_is_a": "triplet"}}, "breaking": {"a_threshold_is": "The least energy that an electron has to bring, for two parts at rest in their lowest forms. An ion can appear later than that, since no barrier or rate of breaking is calculated, and attachment happens only at the molecule's resonances, which aren't calculated either. A negative threshold means that the step gives out energy. To break a bond into neutrals or an ion pair, an electron usually has to excite the molecule first, which can take several eV more than the energy given. Only the breaks that are listed were calculated, and another, such as one within a ligand or the loss of H2 or HX, may need less.", "breaks": [{"parts": [{"species": "ZrMe", "name": "methylzirconium", "spins": {"ZrMe": "doublet", "ZrMe⁺": "triplet", "ZrMe⁻": "triplet"}, "in_ωB97M-V_eV": {"adiabatic ionisation energy": 6.2, "adiabatic electron affinity": 0.62}}, {"species": "MeCp", "name": "methylcyclopentadienyl radical", "spins": {"MeCp": "doublet", "MeCp⁺": "triplet", "MeCp⁻": "singlet"}, "in_ωB97M-V_eV": {"adiabatic ionisation energy": 8.0, "adiabatic electron affinity": 1.6}}], "thresholds": [{"bond dissociation energy at 0 K": "Zr(MeCp)Me → ZrMe + MeCp", "eV": {"ωB97M-V": 4.43, "PBE0-D3(BJ)": 4.56, "r²SCAN-D4": 4.4, "B2GP-PLYP-D3(BJ)": 4.71, "CCSD(T)": 4.57}, "agreement": "They agree on its sign, and span 0.31 eV (7% of ωB97M-V's).", "of_which_eV": {"zero-point": -0.12, "spin–orbit": -0.04}}, {"dissociative ionisation": "e⁻ + Zr(MeCp)Me → ZrMe⁺ + MeCp + 2 e⁻", "eV": {"ωB97M-V": 10.63, "PBE0-D3(BJ)": 10.64, "r²SCAN-D4": 10.54, "B2GP-PLYP-D3(BJ)": 10.79, "CCSD(T)": 10.86}, "agreement": "They agree on its sign, and span 0.32 eV (3% of ωB97M-V's).", "of_which_eV": {"zero-point": -0.12, "spin–orbit": -0.01}, "dissociation_energy_of_Zr(MeCp)Me⁺_into_these_in_ωB97M-V_eV": 5.03}, {"dissociative ionisation": "e⁻ + Zr(MeCp)Me → ZrMe + MeCp⁺ + 2 e⁻", "eV": {"ωB97M-V": 12.43, "PBE0-D3(BJ)": 12.46, "r²SCAN-D4": 12.24, "B2GP-PLYP-D3(BJ)": 12.59, "CCSD(T)": 12.66}, "agreement": "They agree on its sign, and span 0.42 eV (3% of ωB97M-V's).", "of_which_eV": {"zero-point": -0.09, "spin–orbit": -0.04}, "dissociation_energy_of_Zr(MeCp)Me⁺_into_these_in_ωB97M-V_eV": 6.83}, {"dissociative attachment": "e⁻ + Zr(MeCp)Me → ZrMe⁻ + MeCp", "eV": {"ωB97M-V": 3.81, "PBE0-D3(BJ)": 3.86, "r²SCAN-D4": 3.71, "B2GP-PLYP-D3(BJ)": 4.1, "CCSD(T)": 3.89}, "agreement": "They agree on its sign, and span 0.39 eV (10% of ωB97M-V's).", "of_which_eV": {"zero-point": -0.14, "spin–orbit": 0.0}, "dissociation_energy_of_Zr(MeCp)Me⁻_into_these_in_ωB97M-V_eV": 4.15}, {"dissociative attachment": "e⁻ + Zr(MeCp)Me → ZrMe + MeCp⁻", "eV": {"ωB97M-V": 2.83, "PBE0-D3(BJ)": 3.01, "r²SCAN-D4": 2.9, "B2GP-PLYP-D3(BJ)": 3.05, "CCSD(T)": 2.92}, "agreement": "They agree on its sign, and span 0.22 eV (8% of ωB97M-V's).", "of_which_eV": {"zero-point": -0.14, "spin–orbit": -0.04}, "dissociation_energy_of_Zr(MeCp)Me⁻_into_these_in_ωB97M-V_eV": 3.17}, {"ion pair": "e⁻ + Zr(MeCp)Me → ZrMe⁺ + MeCp⁻ + e⁻", "eV": {"ωB97M-V": 9.03, "PBE0-D3(BJ)": 9.1, "r²SCAN-D4": 9.04, "B2GP-PLYP-D3(BJ)": 9.14, "CCSD(T)": 9.2}, "agreement": "They agree on its sign, and span 0.17 eV (2% of ωB97M-V's).", "of_which_eV": {"zero-point": -0.14, "spin–orbit": -0.01}}]}, {"parts": [{"species": "Zr(MeCp)", "name": "(methylcyclopentadienyl)zirconium", "spins": {"Zr(MeCp)": "quartet", "Zr(MeCp)⁺": "triplet", "Zr(MeCp)⁻": "triplet"}, "in_ωB97M-V_eV": {"adiabatic ionisation energy": 5.24, "adiabatic electron affinity": 0.65}}, {"species": "CH3", "name": "methyl radical", "spins": {"CH3": "doublet", "CH3⁺": "singlet", "CH3⁻": "singlet"}, "in_ωB97M-V_eV": {"adiabatic ionisation energy": 9.74, "adiabatic electron affinity": 0.05}}], "thresholds": [{"bond dissociation energy at 0 K": "Zr(MeCp)Me → Zr(MeCp) + CH3", "eV": {"ωB97M-V": 3.15, "PBE0-D3(BJ)": 2.95, "r²SCAN-D4": 2.86, "B2GP-PLYP-D3(BJ)": 3.3, "CCSD(T)": 3.17}, "agreement": "They agree on its sign, and span 0.44 eV (14% of ωB97M-V's).", "of_which_eV": {"zero-point": -0.1, "spin–orbit": 0.0}}, {"dissociative ionisation": "e⁻ + Zr(MeCp)Me → Zr(MeCp)⁺ + CH3 + 2 e⁻", "eV": {"ωB97M-V": 8.38, "PBE0-D3(BJ)": 8.31, "r²SCAN-D4": 8.22, "B2GP-PLYP-D3(BJ)": 8.4, "CCSD(T)": 8.5}, "agreement": "They agree on its sign, and span 0.28 eV (3% of ωB97M-V's).", "of_which_eV": {"zero-point": -0.07, "spin–orbit": 0.0}, "dissociation_energy_of_Zr(MeCp)Me⁺_into_these_in_ωB97M-V_eV": 2.78}, {"dissociative ionisation": "e⁻ + Zr(MeCp)Me → Zr(MeCp) + CH3⁺ + 2 e⁻", "eV": {"ωB97M-V": 12.88, "PBE0-D3(BJ)": 12.95, "r²SCAN-D4": 13.01, "B2GP-PLYP-D3(BJ)": 13.08, "CCSD(T)": 12.98}, "agreement": "They agree on its sign, and span 0.20 eV (2% of ωB97M-V's).", "of_which_eV": {"zero-point": -0.06, "spin–orbit": 0.0}, "dissociation_energy_of_Zr(MeCp)Me⁺_into_these_in_ωB97M-V_eV": 7.28}, {"dissociative attachment": "e⁻ + Zr(MeCp)Me → Zr(MeCp)⁻ + CH3", "eV": {"ωB97M-V": 2.49, "PBE0-D3(BJ)": 2.34, "r²SCAN-D4": 2.21, "B2GP-PLYP-D3(BJ)": 2.51, "CCSD(T)": 2.28}, "agreement": "They agree on its sign, and span 0.30 eV (12% of ωB97M-V's).", "of_which_eV": {"zero-point": -0.12, "spin–orbit": 0.0}, "dissociation_energy_of_Zr(MeCp)Me⁻_into_these_in_ωB97M-V_eV": 2.83}, {"dissociative attachment": "e⁻ + Zr(MeCp)Me → Zr(MeCp) + CH3⁻", "eV": {"ωB97M-V": 3.09, "PBE0-D3(BJ)": 3.03, "r²SCAN-D4": 2.99, "B2GP-PLYP-D3(BJ)": 3.35, "CCSD(T)": 3.12}, "agreement": "They agree on its sign, and span 0.36 eV (12% of ωB97M-V's).", "of_which_eV": {"zero-point": -0.13, "spin–orbit": 0.0}, "dissociation_energy_of_Zr(MeCp)Me⁻_into_these_in_ωB97M-V_eV": 3.43}, {"ion pair": "e⁻ + Zr(MeCp)Me → Zr(MeCp)⁺ + CH3⁻ + e⁻", "eV": {"ωB97M-V": 8.33, "PBE0-D3(BJ)": 8.38, "r²SCAN-D4": 8.35, "B2GP-PLYP-D3(BJ)": 8.45, "CCSD(T)": 8.45}, "agreement": "They agree on its sign, and span 0.12 eV (1% of ωB97M-V's).", "of_which_eV": {"zero-point": -0.1, "spin–orbit": 0.0}}]}], "notes": ["In ωB97M-V the lowest dissociative ionisation here is e⁻ + Zr(MeCp)Me → Zr(MeCp)⁺ + CH3 + 2 e⁻, at 8.38 eV. It's the lowest in the other methods too.", "In ωB97M-V the lowest dissociative attachment here is e⁻ + Zr(MeCp)Me → Zr(MeCp)⁻ + CH3, at 2.49 eV. It's the lowest in the other methods too."]}, "structures": [{"species": "Zr(MeCp)Me", "spin": "triplet", "⟨S²⟩_in_ωB97M-V": 2.0, "spins_relaxed": ["singlet", "triplet"], "electronic_energies_of_other_low_spins_over_this_one_eV": {"singlet": {"ωB97M-V": 0.1, "PBE0-D3(BJ)": 0.14, "r²SCAN-D4": 0.15, "B2GP-PLYP-D3(BJ)": 0.13, "note": "This is a mixture of spins (⟨S²⟩ is 1.00 in ωB97M-V), so the pure singlet's gap may differ much. It's probably about twice as large."}}, "starts_relaxed": {"by the learned potential": 50, "by DFT": 3}, "in_ωB97X-D3(BJ)": {"parts": [{"part": "Zr", "count": 1, "Hirshfeld_charge_e": 0.39, "Hirshfeld_spin": 1.71}, {"part": "MeCp", "count": 1, "distances_Å": {"Zr–C": [2.42, 2.43, 2.489, 2.507, 2.56]}, "Hirshfeld_charge_e": -0.11, "Hirshfeld_spin": 0.25}, {"part": "Me", "count": 1, "distances_Å": {"Zr–C": 2.275}, "Hirshfeld_charge_e": -0.29, "Hirshfeld_spin": 0.04}], "angles_degrees": {"C–Zr–MeCp": [170]}, "zero_point_energy_eV": 3.942, "atoms_Å": "Zr 0.000 0.000 0.000; C -1.581 -0.600 1.852; C -1.595 0.816 1.828; C -1.169 1.728 2.946; C -2.095 1.220 0.564; C -2.411 0.052 -0.193; C -2.089 -1.081 0.610; H -1.255 -1.213 2.693; H -0.763 2.675 2.559; H -0.401 1.257 3.578; H -2.029 1.974 3.591; H -2.244 2.252 0.245; H -2.872 0.033 -1.181; H -2.257 -2.126 0.348; C 1.870 -0.264 -1.267; H 1.745 -0.977 -2.105; H 2.722 -0.639 -0.663; H 2.205 0.692 -1.717"}}, {"species": "Zr(MeCp)Me⁺", "spin": "doublet", "⟨S²⟩_in_ωB97M-V": 0.75, "spins_relaxed": ["doublet", "quartet"], "starts_relaxed": {"by the learned potential": 36, "by DFT": 6}, "in_ωB97X-D3(BJ)": {"parts": [{"part": "Zr", "count": 1, "Hirshfeld_charge_e": 0.84, "Hirshfeld_spin": 0.88}, {"part": "MeCp", "count": 1, "distances_Å": {"Zr–C": [2.386, 2.399, 2.408, 2.429, 2.45]}, "Hirshfeld_charge_e": 0.25, "Hirshfeld_spin": 0.11}, {"part": "Me", "count": 1, "distances_Å": {"Zr–C": 2.149}, "Hirshfeld_charge_e": -0.08, "Hirshfeld_spin": 0.02}], "angles_degrees": {"C–Zr–MeCp": [110]}, "zero_point_energy_eV": 3.993, "atoms_Å": "Zr 0.000 0.000 0.000; C -1.712 -1.723 0.043; C -0.903 -1.941 1.192; C -0.097 -3.170 1.491; C -1.031 -0.793 2.027; C -1.931 0.114 1.397; C -2.349 -0.459 0.162; H -1.822 -2.418 -0.790; H 0.798 -2.935 2.085; H 0.210 -3.684 0.570; H -0.709 -3.873 2.079; H -0.560 -0.664 3.003; H -2.253 1.078 1.798; H -3.063 -0.032 -0.544; C 1.072 -1.404 -1.223; H 1.495 -0.705 -1.984; H 0.749 -2.320 -1.732; H 1.906 -1.666 -0.530"}}, {"species": "Zr(MeCp)Me⁻", "spin": "quartet", "⟨S²⟩_in_ωB97M-V": 3.75, "spins_relaxed": ["doublet", "quartet"], "electronic_energies_of_other_low_spins_over_this_one_eV": {"doublet": {"ωB97M-V": -0.17, "PBE0-D3(BJ)": 0.1, "r²SCAN-D4": 0.08, "B2GP-PLYP-D3(BJ)": 0.05}}, "starts_relaxed": {"by the learned potential": 36, "by DFT": 6}, "in_ωB97X-D3(BJ)": {"parts": [{"part": "Zr", "count": 1, "Hirshfeld_charge_e": 0.01, "Hirshfeld_spin": 2.3}, {"part": "MeCp", "count": 1, "distances_Å": {"Zr–C": [2.416, 2.433, 2.468, 2.492, 2.518]}, "Hirshfeld_charge_e": -0.58, "Hirshfeld_spin": 0.61}, {"part": "Me", "count": 1, "distances_Å": {"Zr–C": 2.346}, "Hirshfeld_charge_e": -0.43, "Hirshfeld_spin": 0.09}], "angles_degrees": {"C–Zr–MeCp": [158]}, "zero_point_energy_eV": 3.879, "atoms_Å": "Zr 0.000 0.000 0.000; C -1.477 -0.419 1.933; C -1.196 0.981 1.856; C -0.470 1.800 2.889; C -1.813 1.480 0.665; C -2.462 0.387 0.009; C -2.258 -0.782 0.795; H -1.171 -1.084 2.743; H 0.046 2.658 2.426; H 0.291 1.196 3.409; H -1.161 2.201 3.656; H -1.817 2.523 0.340; H -3.028 0.443 -0.921; H -2.626 -1.781 0.563; C 2.220 0.380 -0.655; H 2.812 -0.559 -0.642; H 2.754 1.107 -0.008; H 2.273 0.773 -1.693"}}], "notes_on_the_results": {"doubts": ["The methods disagree on the spin of Zr(MeCp)Me⁻: the doublet is lower in ωB97M-V, by up to 0.17 eV. The relaxed Zr(MeCp)Me⁻ is taken as the quartet in every method.", "The methods disagree on the spin of ZrMe: the quartet is lower in PBE0-D3(BJ) and r²SCAN-D4, by up to 0.15 eV. The relaxed ZrMe is taken as the doublet in every method.", "In the reference determinant of CCSD(T), ZrMe is a mixture of spins (⟨S²⟩ is 1.03, against 0.75 for a pure doublet), which makes CCSD(T) and B2GP-PLYP-D3(BJ) less sure.", "In the reference determinant of B2GP-PLYP-D3(BJ), ZrMe⁻ is a mixture of spins (⟨S²⟩ is 2.21, against 2.00 for a pure triplet), which makes B2GP-PLYP-D3(BJ) less sure.", "The methods disagree on the spin of MeCp⁺: the singlet is lower in ωB97M-V, by up to 0.04 eV. The relaxed MeCp⁺ is taken as the triplet in every method.", "The methods disagree on the spin of Zr(MeCp): the doublet is lower in B2GP-PLYP-D3(BJ), by up to 0.07 eV. The relaxed Zr(MeCp) is taken as the quartet in every method.", "In B2GP-PLYP-D3(BJ), Zr(MeCp) slid away from the electronic state that it started in.", "In ωB97M-V, Zr(MeCp)⁻ is a mixture of spins (⟨S²⟩ is 2.19, against 2.00 for a pure triplet), and no energy is corrected for that."]}, "run_times": ["search over shapes, conformers and spins, with the learned potential OrbMol-v2, 2 runs (14 to 18 atoms): 66 to 97 s each on 4 vCPUs (AMD EPYC).", "ωB97X-D3(BJ) relaxations of a neutral species, with its vibrations, and its single points in four functionals and with spin–orbit coupling, and its ions at that structure, its Hartree–Fock orbitals and its dipole in small fields, in PySCF, 2 runs (14 to 18 atoms): 1,584 to 3,014 s each on 8 vCPUs (AMD EPYC).", "CCSD(T) in a quadruple-zeta basis, in PySCF, 6 runs (18 atoms): 5,721 to 12,313 s each on 32 vCPUs (AMD EPYC, Intel Xeon).", "search over the ions' shapes, conformers and spins, with the learned potential OrbMol-v2, 5 runs (4 to 18 atoms): 21 to 146 s each on 4 vCPUs (AMD EPYC, Intel Xeon).", "ωB97X-D3(BJ) relaxations of a cation, with its vibrations, and its single points in four functionals and with spin–orbit coupling, in PySCF, 2 runs (14 to 18 atoms): 1,064 to 1,707 s each on 8 vCPUs (AMD EPYC).", "ωB97X-D3(BJ) relaxations of an anion, with its vibrations, and its single points in four functionals and with spin–orbit coupling, in PySCF, 2 runs (14 to 18 atoms): 1,901 to 2,158 s each on 8 vCPUs (AMD EPYC, Intel Xeon).", "ωB97X-D3(BJ) relaxations of a neutral species, with its vibrations, and its single points in four functionals and with spin–orbit coupling, and its ions at that structure, its Hartree–Fock orbitals and its dipole in small fields, in PySCF, 3 runs (4 to 13 atoms): 35 to 669 s each on 4 vCPUs (AMD EPYC).", "CCSD(T) in a quadruple-zeta basis, in PySCF, 6 runs (4 to 5 atoms): 9 to 247 s each on 4 vCPUs (AMD EPYC, Intel Xeon).", "ωB97X-D3(BJ) relaxations of a cation, with its vibrations, and its single points in four functionals and with spin–orbit coupling, in PySCF, 3 runs (4 to 13 atoms): 17 to 481 s each on 4 vCPUs (AMD EPYC).", "ωB97X-D3(BJ) relaxations of an anion, with its vibrations, and its single points in four functionals and with spin–orbit coupling, in PySCF, 3 runs (4 to 13 atoms): 29 to 565 s each on 4 vCPUs (AMD EPYC).", "CCSD(T) in a quadruple-zeta basis, in PySCF, 6 runs (13 atoms): 183 to 767 s each on 8 vCPUs (AMD EPYC).", "CCSD(T) in a quadruple-zeta basis, in PySCF, 6 runs (14 atoms): 3,040 to 7,032 s each on 16 vCPUs (AMD EPYC, Intel Xeon)."]}